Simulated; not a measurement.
{"formula": "C16H20Cl2NiO10", "space_group": "P-1", "property": "electric field gradients and quadrupole couplings", "method": {"name": "r²SCAN+rVV10", "program": "our DFT code", "known_error": "In our tests on 74 crystals, none a known magnet or with a U, 83 quadrupole couplings lay typically 10% from the measured ones, but small ones can be far off, and in four salts with nearly degenerate d orbitals Fe's Mössbauer splittings were mostly 1.6 to 3 times too large."}, "notes": ["The gradients are for atoms at rest. Vzz is the tensor's principal value of largest size. A coupling is the size of eQVzz/h, for the isotope's tabulated quadrupole moment Q (Stone, IAEA, INDC(NDS)-0833, 2021). A site's number counts its element's sites in the structure's order.", "The gradient at Ni is less sure than the known error says. In our repeats of gradients over 0.3 × 10²¹ V/m² that passed our other checks, our DFT code's and VASP's sizes differed by over a quarter at 17 of 48 sites of Ni and 12 of 44 of Ir, against 4% of all others.", "The gradients are those of the magnetic state, whose order, uneven filling of the orbitals or slight distortion can give a site a gradient or an asymmetry that the structure's symmetry forbids. Where it makes a site's atoms differ, the largest is given. An NQR line leaves out the hyperfine field of that order, which would split it.", "Our tests had no ²H. Where water or a CH₃, NH₃ or NH₄ group turns, a measured coupling is an average, and can be far smaller.", "The remaining notes are on the crystal's structure and ground state.", "Without a U, the gap in r²SCAN+rVV10 of a compound with moments on an open d shell can be several times too narrow.", "r²SCAN+rVV10 can choose the wrong magnetic order, or give one to a crystal that really has none."], "caution": "Some of these results are doubtful; see the notes after them.", "structure": {"cell": {"a": 4.825, "b": 5.531, "c": 18.029, "alpha": 95.65, "beta": 91.36, "gamma": 94.93}, "sites": [["Ni", "1a", 0, 0, 0], ["H", "2i", 0.1308, 0.5325, 0.4171], ["H", "2i", 0.1682, 0.1963, 0.6671], ["H", "2i", 0.1568, 0.8205, 0.2287], ["H", "2i", 0.1901, 0.7446, 0.0995], ["H", "2i", 0.1731, 0.5808, 0.7489], ["H", "2i", 0.2428, 0.3876, 0.0471], ["H", "2i", 0.4065, 0.9803, 0.1029], ["H", "2i", 0.4122, 0.4552, 0.8084], ["H", "2i", 0.4437, 0.2719, 0.9861], ["H", "2i", 0.4519, 0.5536, 0.3139], ["C", "2i", 0.032, 0.033, 0.672], ["C", "2i", 0.0386, 0.8324, 0.6194], ["C", "2i", 0.1355, 0.3776, 0.3755], ["C", "2i", 0.123, 0.6721, 0.8654], ["C", "2i", 0.1502, 0.9764, 0.27], ["C", "2i", 0.319, 0.3877, 0.3173], ["C", "2i", 0.3054, 0.618, 0.7996], ["C", "2i", 0.3274, 0.1869, 0.2645], ["O", "2i", 0.0955, 0.4672, 0.1315], ["O", "2i", 0.2047, 0.8513, 0.9116], ["O", "2i", 0.2832, 0.8655, 0.0699], ["O", "2i", 0.2531, 0.3109, 0.9956], ["O", "2i", 0.4996, 0.1781, 0.2058], ["Cl", "2i", 0.2674, 0.8487, 0.5469]], "relaxed_in": "r²SCAN+rVV10", "starting_structure": "a measured one from the Crystallography Open Database"}, "values": {"sites": {"Ni": {"Vzz_1e21_V_per_m2": 2.32, "asymmetry": 0.56, "isotope": "61Ni", "quadrupole_coupling_size_MHz": 9.1, "highest_NQR_line_MHz": 4.78}, "H1": {"Vzz_1e21_V_per_m2": 2.84, "asymmetry": 0.07, "isotope": "2H", "quadrupole_coupling_size_MHz": 0.196, "highest_NQR_line_MHz": 0.15}, "H2": {"Vzz_1e21_V_per_m2": 2.94, "asymmetry": 0.06, "isotope": "2H", "quadrupole_coupling_size_MHz": 0.203, "highest_NQR_line_MHz": 0.156}, "H3": {"Vzz_1e21_V_per_m2": 2.79, "asymmetry": 0.08, "isotope": "2H", "quadrupole_coupling_size_MHz": 0.193, "highest_NQR_line_MHz": 0.148}, "H4": {"Vzz_1e21_V_per_m2": 3.35, "asymmetry": 0.11, "isotope": "2H", "quadrupole_coupling_size_MHz": 0.232, "highest_NQR_line_MHz": 0.18}, "H5": {"Vzz_1e21_V_per_m2": 2.62, "asymmetry": 0.07, "isotope": "2H", "quadrupole_coupling_size_MHz": 0.181, "highest_NQR_line_MHz": 0.139}, "H6": {"Vzz_1e21_V_per_m2": 3.15, "asymmetry": 0.09, "isotope": "2H", "quadrupole_coupling_size_MHz": 0.217, "highest_NQR_line_MHz": 0.168}, "H7": {"Vzz_1e21_V_per_m2": 3.61, "asymmetry": 0.11, "isotope": "2H", "quadrupole_coupling_size_MHz": 0.25, "highest_NQR_line_MHz": 0.194}, "H8": {"Vzz_1e21_V_per_m2": 2.61, "asymmetry": 0.06, "isotope": "2H", "quadrupole_coupling_size_MHz": 0.18, "highest_NQR_line_MHz": 0.138}, "H9": {"Vzz_1e21_V_per_m2": 3.55, "asymmetry": 0.08, "isotope": "2H", "quadrupole_coupling_size_MHz": 0.246, "highest_NQR_line_MHz": 0.189}, "H10": {"Vzz_1e21_V_per_m2": 2.96, "asymmetry": 0.08, "isotope": "2H", "quadrupole_coupling_size_MHz": 0.205, "highest_NQR_line_MHz": 0.158}, "C1": {"Vzz_1e21_V_per_m2": 2.52, "asymmetry": 0.19}, "C2": {"Vzz_1e21_V_per_m2": -3.22, "asymmetry": 0.89}, "C3": {"Vzz_1e21_V_per_m2": 2.64, "asymmetry": 0.15}, "C4": {"Vzz_1e21_V_per_m2": 3.82, "asymmetry": 0.34}, "C5": {"Vzz_1e21_V_per_m2": 2.18, "asymmetry": 0.19}, "C6": {"Vzz_1e21_V_per_m2": 1.85, "asymmetry": 0.18}, "C7": {"Vzz_1e21_V_per_m2": 4.2, "asymmetry": 0.11}, "C8": {"Vzz_1e21_V_per_m2": -3.49, "asymmetry": 0.28}, "O1": {"Vzz_1e21_V_per_m2": -11.9, "asymmetry": 0.72, "isotope": "17O", "quadrupole_coupling_size_MHz": 7.4, "highest_NQR_line_MHz": 2.05}, "O2": {"Vzz_1e21_V_per_m2": -11.1, "asymmetry": 0.78, "isotope": "17O", "quadrupole_coupling_size_MHz": 6.88, "highest_NQR_line_MHz": 1.89}, "O3": {"Vzz_1e21_V_per_m2": -12.6, "asymmetry": 0.79, "isotope": "17O", "quadrupole_coupling_size_MHz": 7.79, "highest_NQR_line_MHz": 2.13}, "O4": {"Vzz_1e21_V_per_m2": -11.5, "asymmetry": 0.91, "isotope": "17O", "quadrupole_coupling_size_MHz": 7.11, "highest_NQR_line_MHz": 1.91}, "O5": {"Vzz_1e21_V_per_m2": 17.4, "asymmetry": 0.8, "isotope": "17O", "quadrupole_coupling_size_MHz": 10.8, "highest_NQR_line_MHz": 2.95}, "Cl": {"Vzz_1e21_V_per_m2": 35.4, "asymmetry": 0.05, "Vzz_axis": "towards a neighbouring C", "isotope": "35Cl", "quadrupole_coupling_size_MHz": 70.0, "highest_NQR_line_MHz": 35.0}}}, "ground_state": {"method": "r²SCAN+rVV10", "program": "our DFT code", "energy_above_hull_meV_per_atom": 202, "magnetic_order": "ferromagnetic", "kind_of_order_is_decided_in_this_method": false}, "notes_on_the_results": {"notes": ["By Löwdin's projections, Cl's p orbital along the axis of Vzz holds 1.27 electrons, and the two across it 1.94 each on average. These counts move charge from anions to cations, so they compare only between sites with like neighbours, and to about 0.03 electron. In our tests such counts followed large changes of a gradient, but not always those of about 10%.", "Where the asymmetry is near 1, Vzz's sign and axis say little.", "The remaining notes are on the crystal's structure and ground state.", "Its volume ends 7% smaller than in the measured structure from which it began. The calculation leaves out thermal and zero-point expansion.", "The magnetic order is undecided, since the lowest states are too close to rank with confidence."]}, "run_times": {"this_property": ["Our DFT code, r²SCAN+rVV10 single point with electric field gradients (49 atoms, 96 k-points, spin-polarised): 77 s on 16 vCPUs (AMD EPYC).", "Our DFT code, r²SCAN+rVV10 single point (49 atoms, 96 k-points, spin-polarised): 93 s on 16 vCPUs (AMD EPYC).", "Together these used 45 vCPU-minutes."]}}